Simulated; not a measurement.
{"formula": "Ba2CaFeO6", "space_group": "Fm-3m", "property": "Bader charges", "method": {"name": "r²SCAN+U (U = 2.5 eV on Fe), with Bader's analysis of the density", "program": "our DFT code", "known_error": "In our tests on over 100 crystals, our DFT code's and VASP's mean charges of an element differed by 0.01 e in the median, and by about 0.3 e at most, in perchlorates, where our DFT code's match a calculation with all the electrons."}, "notes": ["A Bader charge is not an oxidation state: in a salt it's usually smaller, and in an alloy it also counts how the atoms share the space.", "Our own script averages the atoms' charges, and gives any maximum of the density on a bond between two like atoms of a non-metal or metalloid to those atoms.", "Electrons between the atoms, as in an electride, count as an atom's unless the density has a maximum there.", "The remaining notes are on the crystal's structure and ground state.", "r²SCAN+U can choose the wrong magnetic order, or give one to a crystal that really has none."], "caution": "The crystal's structure or ground state is in some doubt; see the notes after the results.", "structure": {"cell": {"a": 8.237}, "sites": [["Ba", "8c", 0.25, 0.25, 0.25], ["Ca", "4a", 0, 0, 0], ["Fe", "4b", 0.5, 0.5, 0.5], ["O", "24e", 0.2753, 0, 0]], "relaxed_in": "r²SCAN+U (U = 2.5 eV on Fe)", "starting_structure": "a calculated one from the Open Quantum Materials Database"}, "values": {"mean_charges_e": {"Ba": 1.59, "Ca": 1.55, "Fe": 2.02, "O": -1.12}, "mean_basin_volumes_Å3": {"Ba": 22.2, "Ca": 10.7, "Fe": 6.1, "O": 13.1}}, "ground_state": {"method": "r²SCAN+U", "program": "our DFT code", "energy_above_hull_meV_per_atom": 76, "magnetic_order": "ferromagnetic"}, "notes_on_the_results": {"notes": ["The remaining notes are on the crystal's structure and ground state.", "The Fe ions lie on a symmetry axis and, by a rough count from the net moment, may have their d level partly filled. Uniform strains that split it led to no clearly lower state, but no run started from a Jahn–Teller distortion that alternates from ion to ion. So r²SCAN+U could have missed a gap that needs such a distortion, or an order of the orbitals or charges.", "The crystal comes out as a metal with its U, which suits insulators: a U favours moments, and an order of charges or orbitals that would open a gap can be missed."]}, "run_times": {"this_property": ["Our DFT code, r²SCAN+U single point with Bader charges (10 atoms, 1,024 k-points, spin-polarised): 42 s on 4 vCPUs (AMD EPYC)."]}}